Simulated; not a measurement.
{"formula": "LiGdPdSn", "space_group": "F-43m", "property": "band gap and magnetic moments under pressure", "method": {"name": "r²SCAN, from cells of slightly less and more volume with the shape and atoms relaxed, at 0 K", "program": "dft", "known_error": "In our tests of r²SCAN on nine mostly stiff crystals without moments, the gap's dE/d ln V was on average 1.0 eV from the measured one and its dE/dP 7 meV per GPa, though a soft crystal's error per GPa can be many times that, and those tests say nothing of a magnet's slopes."}, "notes": ["The slopes leave out spin–orbit coupling, which can change them.", "The remaining notes are on the crystal's structure and ground state.", "In an intermetallic compound, boride, carbide or silicide of a transition metal, the gap in r²SCAN can be too wide as well as too narrow.", "r²SCAN can choose the wrong magnetic order, or give one to a crystal that really has none."], "values": {"gap_slope_with_pressure_meV_per_GPa": 20.5, "gap_slope_with_log_volume_eV": -1.78, "least_direct_gap_slope_with_log_volume_eV": -1.63, "log_moment_slope_with_log_volume": 0.05, "hydrostatic_bulk_modulus_GPa": 86.7}, "structure": {"cell": {"a": 6.755}, "sites": [["Li", "4a", 0, 0, 0], ["Gd", "4c", 0.25, 0.25, 0.25], ["Pd", "4b", 0.5, 0.5, 0.5], ["Sn", "4d", 0.75, 0.75, 0.75]], "relaxed_in": "r²SCAN", "starting_structure": "a calculated one from the Open Quantum Materials Database"}, "ground_state": {"method": "r²SCAN", "program": "dft", "energy_above_hull_meV_per_atom": 0, "band_gap_eV": 0.36, "band_gap_with_spin_orbit_eV": 0.36, "magnetic_order": "antiferromagnetic"}, "notes_on_the_results": {"notes": ["With 1% less and more volume (steps of 0.01 in ln V), and the shape and atoms relaxed, in the same magnetic order, the pressure changes by +0.89 and −0.85 GPa, which is a bulk modulus of 86.7 GPa.", "The r²SCAN gap changes by +18 meV when squeezed and by −18 meV when stretched, so dE/d ln V is −1.78 eV and dE/dP is 20.5 meV per GPa.", "The least direct gap changes by +17 meV when squeezed and by −16 meV when stretched, so its dE/d ln V is −1.63 eV and its dE/dP is 18.8 meV per GPa.", "The integral of the spin density's size, which is 1.86 μB per atom, changes by −0.05% when squeezed and by +0.05% when stretched, so d ln m/d ln V is 0.05."]}, "run_times": {"this_property": ["r²SCAN relaxation in a fixed cell, 5 runs (8 atoms, 256 k-points, spin-polarised): from 15 s to 24 s (both of those: 2 steps) on 16 vCPUs (Intel Xeon), summing to 1.7 min.", "r²SCAN single point with band energies, 3 runs (8 atoms, 256 k-points, bands at 31 k-points, spin-polarised): 30 to 38 s each on 4 vCPUs (Intel Xeon), summing to 99 s.", "Together these used 33 vCPU-minutes."]}}